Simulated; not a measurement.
{"formula": "Tl2AmP2S7", "space_group": "C2/m", "property": "relaxed structure and formation energy", "method": {"name": "r²SCAN+rVV10", "program": "dft", "known_error": "On compounds of Pa to Cm in our tests, with or without rVV10, it missed over 50 measured formation enthalpies by 0.07 to 0.08 eV per atom and 147 volumes by 2.2% on average."}, "notes": ["DFT took every step of the relaxation. No distortion of lower symmetry was looked for, except any that an order of spins or orbitals brings, so the crystal may be unstable against one.", "The values with spin–orbit coupling rest on a further run, with no atom moved and the spins started along c. All the others leave it out. With Pa to Cm we haven't tested the coupling's effect on the formation energy against measurement, and it can differ much between functionals and between programs.", "The hull is built from a list of measured and predicted phases of these elements, in the same method. Most of those were relaxed by a learned potential and then loosely by DFT, which in a few left the potential's cell as it was.", "In our tests the cohesive energies of Th to Cm missed by up to 1 eV per atom.", "Without spin–orbit coupling, which lowers free atoms of Tl, Pb, Bi and Po, the cohesive energy is too high.", "The density takes Am's mass number as 243.", "A label such as Tl1 counts that element's sites, in the structure's order.", "Nearly all the compounds of Am from which the hull is built are copies of like elements' compounds, so a missing competing phase is likelier than usual.", "A partly filled 5f shell has several states in r²SCAN, and a calculation can end in one that is up to 0.1 eV per atom above the lowest, with another gap and another ranking of the magnetic orders. In our tests against measurement, r²SCAN bound trivalent americium too weakly, by about 0.8 eV for each Am atom, and tetravalent by 0.4. So it can make americium divalent where it really isn't.", "The moments on americium are the spins alone, without the orbital moment. In trivalent americium, the usual kind, the orbital moment cancels the spin, so americium may really have no moment.", "Americium has no stable isotope, so this crystal is radioactive.", "Its band edges weren't searched for again with spin–orbit coupling, so its gap with that may be too wide. Its two gaps alone don't show whether spin–orbit coupling has inverted the bands.", "With spin–orbit coupling a gap in r²SCAN+rVV10 is usually too narrow, unless the bands are inverted, so it needn't be nearer the real one than the gap without.", "r²SCAN+rVV10 can choose the wrong magnetic order, or give one to a crystal that really has none."], "structure": {"cell": {"a": 20.15, "b": 6.59, "c": 9.437, "beta": 108.74}, "sites": [["Tl", "4i", 0.0138, 0, 0.2549], ["Tl", "4i", 0.314, 0, 0.6863], ["Am", "4i", 0.3499, 0, 0.1631], ["P", "4i", 0.1651, 0, 0.0612], ["P", "4i", 0.4504, 0, 0.5253], ["S", "4i", 0.2176, 0, 0.9078], ["S", "4i", 0.2321, 0, 0.2736], ["S", "4i", 0.4808, 0, 0.749], ["S", "8j", 0.1027, 0.2502, 0.5756], ["S", "8j", 0.1005, 0.2468, 0.0265]], "relaxed_in": "r²SCAN+rVV10", "before_relaxation": {"source": "a guess, made by putting other elements into another crystal's structure, with its cell estimated from like compounds, by learned potentials and a fit to DFT's volumes", "space_group": "C2/m", "cell": {"a": 21.66, "b": 6.633, "c": 9.647, "beta": 110.02}, "sites": [["Tl", "4i", 0.0018, 0, 0.265], ["Tl", "4i", 0.3242, 0, 0.7017], ["Am", "4i", 0.3373, 0, 0.1557], ["P", "4i", 0.168, 0, 0.0532], ["P", "4i", 0.45, 0, 0.5086], ["S", "4i", 0.2181, 0, 0.9105], ["S", "4i", 0.2322, 0, 0.2626], ["S", "4i", 0.4664, 0, 0.725], ["S", "8j", 0.0967, 0.2532, 0.6004], ["S", "8j", 0.1089, 0.2467, 0.0133]]}}, "values": {"formation_energy_eV_per_atom": -0.796, "energy_above_hull_meV_per_atom": 0, "cohesive_energy_eV_per_atom": 3.79, "band_gap_eV": 0.43, "gap_is_direct": false, "least_direct_gap_eV": 0.45, "density_g_per_cm3": 5.25, "volume_Å3_per_atom": 24.72, "magnetic_order": "antiferromagnetic", "kind_of_order_is_decided_in_this_method": true, "net_moment_μB_per_formula_unit": 0.0, "formation_energy_with_spin_orbit_eV_per_atom": -0.771, "band_gap_with_spin_orbit_eV": 0.28, "dimensions_of_bonding": 3, "is_polar": false, "nearest_neighbours_Å": {"P–S": 2.0, "Am–S": 2.85, "Tl–S": 3.18}, "neighbours": {"Tl1": "10 S at 3.30 to 3.63 Å [2 more S at 4.34 to 4.41 Å]", "Tl2": "9 S at 3.18 to 3.78 Å [2 more S at 4.37 Å]", "Am": "9 S at 2.85 to 3.54 Å", "P1": "4 S (1 at 2.02, 2 at 2.04 and 1 at 2.05 Å)", "P2": "3 S (1 at 2.00 and 2 at 2.03 Å) and 1 P at 2.20 Å", "S1": "1 P at 2.05 Å, 3 Am (1 at 2.96 and 2 at 3.54 Å) and 1 Tl at 3.28 Å", "S2, S4 and S5": "1 P at 2.02 to 2.04 Å, 1 Am at 2.85 to 2.88 Å and 3 Tl at 3.18 to 3.78 Å", "S3": "1 P at 2.00 Å, 3 Tl (1 at 3.22 and 2 at 3.30 Å) and 1 Am at 3.24 Å"}, "shortest_distances_of_other_pairs_Å": {"Am–P": 3.37, "Tl–P": 3.54}, "lowest_mixture_of_other_formulas": [{"formula": "AmPS4", "space_group": "I4_1/acd", "share_of_atoms": 0.5, "formation_energy_eV_per_atom": -1.079, "structure_is_by_analogy": true}, {"formula": "Tl4P2S6", "space_group": "Pbca", "share_of_atoms": 0.5, "formation_energy_eV_per_atom": -0.497, "structure_is_from": "the Materials Project"}], "energy_above_that_mixture_meV_per_atom": -8}, "notes_on_the_results": {"notes": ["Through its 10 S, Tl1 shares faces with 4 Tl and 2 Am, edges with 4 P, and corners with 6 Tl, 4 Am and 2 P. Through its 9 S, Tl2 shares faces with 2 Tl, 2 Am and 1 P, edges with 2 Tl, 2 Am and 2 P, and corners with 6 Tl, 1 Am and 2 P. Through its 9 S, Am shares faces with 4 Tl, edges with 2 Tl, 2 Am and 4 P, and corners with 5 Tl, 2 Am and 1 P. Through its 4 S, P1 shares edges with 4 Tl and 3 Am, and corners with 2 Tl. Through its 3 S, P2 shares a face with 1 Tl, edges with 2 Tl and 1 Am, and corners with 2 Tl and 1 Am.", "The formation energy is relative to hcp Tl, double hcp Am (antiferromagnetic in r²SCAN+rVV10, unlike the real metal), black P (measured enthalpies usually start from red P or else from white P, which lies higher) and orthorhombic S₈.", "Another structure of this formula, one built by analogy with a form of Tl₂SmP₂S₇, in space group C2/c, lies 5 meV per atom below the crystal, which counts as a tie, and has nearly the same volume.", "Its gap is called direct or indirect in the zone of the magnetic cell, which is twice as large as the crystal's primitive cell and folds its bands. r²SCAN puts the filled 5f levels of americium too high and the empty ones too low, so the real gap may be much wider than r²SCAN's."]}, "run_times": {"relaxation_and_ground_state": ["r²SCAN+rVV10 single point, 25 runs (spin-polarised): from 25 s (48 atoms, 15 k-points, light settings) to 6.5 min (48 atoms, 36 k-points, light settings) on 16 vCPUs, summing to 36 min.", "r²SCAN+rVV10 relaxation, 4 runs (spin-polarised): from 89 s (24 atoms, 36 k-points, 2 steps) to 23 min (24 atoms, 36 k-points, 20 steps) on 16 vCPUs (Intel Xeon), summing to 37 min.", "r²SCAN+rVV10 single point with band energies, 4 runs (48 atoms, spin-polarised): from 3.3 min (12 k-points, bands at 14 k-points) to 11 min (32 k-points, bands at 108 k-points) on 16 vCPUs, summing to 29 min.", "r²SCAN+rVV10+SOC single point with band energies (48 atoms, 12 k-points, bands at 14 k-points): 46 min on 16 vCPUs (Intel Xeon).", "Together these used 39 vCPU-hours."]}}